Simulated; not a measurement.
{"formula": "HfCo6P4", "space_group": "P-6m2", "property": "magnetocrystalline anisotropy and orbital moments", "method": {"name": "r²SCAN with spin–orbit coupling, in the projected form, by second variation, summed by tetrahedra, without the spins' canting", "program": "dft", "known_error": "On 20 ferromagnetic metals in our tests, given their measured structures and orders, it had the measured easy direction for 16 and the anisotropy constant within a factor of two for 10, but another order can reverse its sign. r²SCAN has no unique form for spins that can tilt. On 60 random magnets with small cells, in the DFT code but with smearing, older PAW data and coarser k-meshes, the spin–orbit part in its multicollinear form, which we trust less, differed from the projected form's by a median of 21%, and had the other sign for 6."}, "notes": ["With so heavy an element, second variation can be a third off a self-consistent result.", "The anisotropy is for 0 K, and includes the dipolar energy. We haven't tested the orbital moments against measurements.", "An element's sites are numbered as they come in the structure.", "The remaining notes are on the crystal's structure and ground state.", "r²SCAN puts the magnetic metals Cr, Fe and Co too low in energy beside many of their compounds, so one that has been made can seem unstable, most of all where that element is among its competing phases.", "r²SCAN can give a metal moments that are too large, or that the real one lacks, and can choose the wrong order."], "values": {"anisotropy_constant_MJ_per_m3": -0.083, "anisotropy_energy_meV_per_magnetic_atom": -0.011, "easy_plane_at_right_angles_to": "c", "direction_is_clear_of_the_k_point_error": true, "field_that_turns_it_out_of_the_plane_T": 0.56, "spin_magnetisation_T": 0.37, "orbital_moments_μB": {"spins along c": {"Hf": -0.014, "Co1": 0.022, "Co2": 0.013}, "spins along a": {"Hf": -0.008, "Co1": 0.005, "Co2": 0.024}}}, "structure": {"cell": {"a": 6.46, "c": 3.451}, "sites": [["Hf", "1a", 0, 0, 0], ["Co", "3j", 0.5337, 0.4663, 0], ["Co", "3k", 0.1993, 0.8007, 0.5], ["P", "1c", "1/3", "2/3", 0], ["P", "3k", 0.812, 0.188, 0.5]], "relaxed_in": "r²SCAN", "starting_structure": "a calculated one, made by putting other elements into a structure from the Materials Project or the Crystallography Open Database and relaxing it with the learned potential PET-OMat"}, "ground_state": {"method": "r²SCAN", "program": "dft", "energy_above_hull_meV_per_atom": 41, "magnetic_order": "ferromagnetic"}, "notes_on_the_results": {"notes": ["Spin–orbit coupling is added to the collinear state by second variation. In r²SCAN the spin moments within atomic spheres are Hf 0.09, Co1 0.62, Co2 0.79 μB.", "The spins lie in the plane at right angles to c. Along c they cost 0.0107 meV per magnetic atom more, so K = −0.083 MJ/m³, to within about 0.041 from the k-points and how they are summed.", "In meV per magnetic atom, the energy along a less that along c is made of −0.0108 from spin–orbit coupling in second variation with smearing, +0.0002 from removing the smearing and −0.0002 from the dipolar fields between the atoms (without a sample's shape). Half the change in each element's spin–orbit energy is Hf +0.0143, Co −0.0203, P −0.0045. That splits what two elements cause together equally between them, and would add up to the first part if second order were exact.", "Orbital moments are means over a site's atoms, projected on orthogonalised (Löwdin) atomic orbitals, in second variation, and positive where parallel to the atom's spin.", "As a magnet it has no easy axis, and so no magnetic hardness.", "The dipolar part is summed over the spin density of the run without spin–orbit coupling. It leaves out each atom's field on itself, taking an atom to be all the points that lie nearest to it. With touching spheres as the atoms, it would be −0.0001 meV per magnetic atom, in place of −0.0002.", "In its projected form, r²SCAN sees the spin density only along the direction that is being tested, so a tilt of the spins away from that direction has no exchange field. Symmetry lets the spins cant when they lie along some of these directions. The projected form leaves out the energy of that canting, which can exceed the whole anisotropy, and reverse its sign.", "The finest k-mesh has 3,168 points. The directions' energies are summed on it by tetrahedra, which have no smearing but converge more slowly with the k-mesh. The density, the spin and orbital moments and the elements' shares have a Gaussian smearing of 0.1 eV. The PAW data and the cutoff, of 561 eV, are the defaults of the DFT code."]}, "run_times": {"this_property": ["r²SCAN single point (11 atoms, 396 k-points, spin-polarised): 42 s on 4 vCPUs (Intel Xeon).", "NumPy and SciPy, dipolar sum over the spin density: 7 s on 4 vCPUs (Intel Xeon).", "r²SCAN single point with force-theorem magnetic anisotropy, continued from the converged state (11 atoms, 396 k-points, 3,168-point k-mesh for the non-self-consistent bands, spin-polarised): 4.9 min on 4 vCPUs (Intel Xeon).", "Together these used 23 vCPU-minutes."]}}